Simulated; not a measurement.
{"formula": "Y2O2S", "space_group": "P6_3/mmc", "property": "elastic stiffness", "method": {"name": "r²SCAN, from the stresses under strains of about 1% with the atoms relaxed, at 0 K", "program": "dft", "known_error": "In our tests of r²SCAN on semiconductors and insulators without moments, the bulk modulus was typically 6% from the measured one (167 crystals), and the shear modulus 4%, mostly too high (57)."}, "notes": ["The constants are the independent ones, in Voigt's notation, with x along a and y in the plane of a and b.", "The first three moduli are a polycrystal's, as Hill's means of Reuss's and Voigt's bounds, and they give the sound speeds and the Debye temperature. The hydrostatic bulk modulus is a single crystal's, in the limit of zero pressure. The minimum conductivity is Cahill's estimate of what vibrations alone would carry in the same solid fully disordered, at high temperature, and isn't the crystal's.", "An elastically stable crystal can still have unstable vibrations.", "The remaining notes are on the crystal's structure and ground state.", "The gap in r²SCAN is typically 20 to 30% too narrow, by our tests."], "values": {"bulk_modulus_GPa": 127, "shear_modulus_GPa": 66.6, "young_modulus_GPa": 170, "poisson_ratio": 0.28, "elastically_stable": true, "elastic_constants_GPa": {"C11": 212, "C12": 97.9, "C13": 74.4, "C33": 228, "C44": 71.5}, "density_g_per_cm3": 4.86, "hydrostatic_bulk_modulus_GPa": 127, "bulk_modulus_bounds_GPa": [127, 127], "shear_modulus_bounds_GPa": [66.0, 67.1], "universal_anisotropy_index": 0.08, "bulk_over_shear_modulus": 1.91, "young_moduli_along_x_y_z_GPa": [159, 159, 192], "linear_compressibilities_along_x_y_z_per_TPa": [2.57, 2.57, 2.71], "longitudinal_sound_speed_km_per_s": 6.67, "transverse_sound_speed_km_per_s": 3.7, "mean_sound_speed_km_per_s": 4.12, "debye_temperature_K": 482, "minimum_lattice_thermal_conductivity_W_per_m_K": 1.2}, "measured": ["Measured on Y2O2S (hexagonal, P-3m1): density 4.9 g/cm³.", "Measured on Y2O2S (trigonal, P-3m1): density 4.86 g/cm³ (293 K).", "Measured on Y2O2S (P-3m1): density 4.86 g/cm³."], "structure": {"cell": {"a": 3.78, "c": 13.345}, "sites": [["Y", "4f", "1/3", "2/3", 0.1076], ["O", "4f", "1/3", "2/3", 0.5645], ["S", "2b", 0, 0, 0.25]], "relaxed_in": "r²SCAN", "starting_structure": "a calculated one from the Alexandria database"}, "ground_state": {"method": "r²SCAN", "program": "dft", "energy_above_hull_meV_per_atom": 12, "magnetic_order": "none"}, "notes_on_the_results": {"notes": ["The remaining notes are on the crystal's structure and ground state.", "The crystal lies 12 meV per atom above another structure of this formula, one from the Materials Project in space group P-3m1."]}, "run_times": {"this_property": ["r²SCAN relaxation in a fixed cell for the elastic constants, 2 runs (10 atoms, 192 k-points, 4 steps): 14 s each on 4 vCPUs (AMD EPYC).", "r²SCAN relaxation in a fixed cell for the elastic constants, 2 runs (10 atoms, 192 k-points, 4 steps): 9 to 13 s each on 16 vCPUs (AMD EPYC).", "Together these used 7.7 vCPU-minutes."]}}